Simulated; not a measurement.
{"formula": "SrLaMgNbO6", "space_group": "I-4", "property": "Seebeck coefficient against doping and temperature", "of": {"carriers": "electrons"}, "method": {"name": "Boltzmann equation at a constant relaxation time, on HSE06's bands with spin–orbit coupling, as our own script fitted them to its levels and r²SCAN's", "program": "The DFT code and BoltzTraP2 26.3.1", "known_error": "In our only tests with gaps over 1 eV in r²SCAN, on three oxides and TiCoSb, whose gaps reach 2.2 eV, it fell short of all 14 measured coefficients, typically by a third."}, "notes": ["BoltzTraP2 interpolated the bands from 185 k-points that symmetry leaves distinct, and misses further points near the edges by about 2 meV.", "Each mass is that of one parabolic band with as many electrons and the same conductivity or Seebeck coefficient.", "The values without an axis are for grains of all orientations side by side.", "While one sign of carrier conducts, the coefficient depends on how the relaxation time changes with energy, and not on its length. The second set of values has scattering in proportion to the density of states, which in doped crystals missed measurements by more, nearly always falling short, and sometimes had the wrong sign.", "Doping only moves the Fermi level in the static crystal's bands, which is crude at 10²¹ per cm³. Phonon drag and polarons are left out, and whether the crystal can be so doped or so heated isn't calculated.", "The remaining notes are on the crystal's structure and ground state.", "In a wide-gap oxide of Ti, V, Nb, Ta, Mo or W, the gap in r²SCAN is typically 0 to 15% below the measured edge of absorption, by our tests."], "caution": "Some of these results are doubtful; see the notes after them.", "values": {"net_doping_per_cm3": [1e+18, 1e+19, 1e+20, 1e+21], "seebeck_coefficient_microvolt_per_K": {"300 K": [-710, -512, -315, -131], "600 K": [-785, -587, -389, -196], "900 K": [-827, -628, -430, -234]}, "seebeck_coefficient_with_scattering_by_density_of_states_microvolt_per_K": {"300 K": [-661, -463, -269, -97], "600 K": [-741, -542, -345, -152], "900 K": [-785, -586, -388, -193]}, "seebeck_coefficient_by_axis_microvolt_per_K": {"a": {"300 K": [-713, -515, -318, -135], "600 K": [-793, -595, -397, -204], "900 K": [-835, -636, -438, -242]}, "c": {"300 K": [-706, -508, -311, -126], "600 K": [-777, -578, -380, -186], "900 K": [-817, -618, -420, -224]}}, "conductivity_over_relaxation_time_1e18_per_ohm_m_s": {"300 K": [0.015, 0.15, 1.5, 14], "600 K": [0.012, 0.12, 1.2, 11], "900 K": [0.0096, 0.096, 0.95, 9.0]}, "conductivity_over_relaxation_time_by_axis_1e18_per_ohm_m_s": {"a": {"300 K": [0.011, 0.11, 1.1, 10], "600 K": [0.0094, 0.094, 0.94, 8.9], "900 K": [0.0078, 0.078, 0.78, 7.5]}, "c": {"300 K": [0.022, 0.22, 2.2, 20], "600 K": [0.017, 0.17, 1.7, 16], "900 K": [0.013, 0.13, 1.3, 12]}}, "fermi_level_above_the_conduction_band_bottom_eV": {"300 K": [-0.15, -0.09, -0.03, 0.05], "600 K": [-0.36, -0.24, -0.12, 0.01], "900 K": [-0.59, -0.41, -0.23, -0.04]}, "conductivity_mass_in_electron_masses": {"300 K": [1.9, 1.9, 1.9, 2.1], "600 K": [2.3, 2.3, 2.4, 2.5], "900 K": [2.9, 2.9, 3.0, 3.1]}, "seebeck_mass_in_electron_masses": {"300 K": [5.3, 5.3, 5.3, 5.0], "600 K": [4.8, 4.8, 4.8, 4.6], "900 K": [4.4, 4.4, 4.4, 4.3]}, "highest_power_factor_over_relaxation_time_1e10_W_per_m_K2_s": {"300 K": 24, "600 K": 43, "900 K": 49}, "doping_at_that_power_factor_per_cm3": {"300 K": 7e+20, "600 K": 1e+21, "900 K": 1e+21}, "seebeck_coefficient_at_that_power_factor_microvolt_per_K": {"300 K": -159, "600 K": -196, "900 K": -234}, "gap_of_these_bands_eV": 5.15}, "structure": {"cell": {"a": 5.595, "c": 8.054}, "sites": [["Sr", "2a", 0, 0, 0], ["La", "2b", 0, 0, 0.5], ["Mg", "2c", 0, 0.5, 0.25], ["Nb", "2d", 0, 0.5, 0.75], ["O", "4f", 0, 0.5, 0.5041], ["O", "8g", 0.1883, 0.1996, 0.7405]], "relaxed_in": "r²SCAN", "starting_structure": "a calculated one from the Alexandria database"}, "ground_state": {"method": "r²SCAN", "program": "dft", "energy_above_hull_meV_per_atom": 1, "magnetic_order": "none"}, "notes_on_the_results": {"notes": ["The bands are r²SCAN's, corrected by a fit to HSE06's own levels at 44 k-points. Near the edges the fit misses a point that is left out of it by about 8 meV, on average.", "The bands have a gap of 5.15 eV, against a gap of 4.03 eV in r²SCAN with spin–orbit coupling. HSE06 places f bands only roughly, so these results would be unreliable if the narrow f bands of La lay near a band edge, which this calculation doesn't tell.", "Within 0.3 eV of their bottom, the conduction bands have minima at the zone-boundary point k = (0.5, 0.5, 0) (2 valleys), at the zone-boundary point k = (0, 0, 1) (one valley, 0.09 eV higher), at Γ (one valley, 0.10 eV higher) and at Γ (one valley, 0.24 eV higher). Here k is in the reciprocal axes of the conventional cell. Valleys with a barrier of under 15 meV between them count as one.", "The highest power factor is sought among the dopings of 10¹⁷ to 10²¹ per cm³ that give the coefficient the carriers' own sign, and leave the Fermi level within 0.5 eV of the gap. At 600 and 900 K it is still rising at one of those limits."]}, "run_times": {"this_property": ["r²SCAN+SOC single point with band energies, 3 runs (10 atoms, 4×4×4 k-mesh): from 8 s (bands at 27 k-points) to 29 s (bands at 139 k-points) on 16 vCPUs, summing to 55 s.", "r²SCAN+SOC single point with band energies, 2 runs (10 atoms, 4×4×4 k-mesh): 17 s (bands at 3 k-points) and 19 s (bands at 14 k-points) on 4 vCPUs (Intel Xeon).", "Gaussian-process model of a hybrid's correction to the bands, 3 runs: 2 to 3 s each on 4 vCPUs (AMD EPYC), summing to 7 s.", "HSE06+SOC single point with band energies, 2 runs (10 atoms, 4×4×4 k-mesh, light settings): 57 s (bands at 18 k-points) and 3.2 min (bands at 12 k-points) on 16 vCPUs.", "BoltzTraP2, band interpolation and Boltzmann transport (10 atoms, 24 bands, 185 irreducible k-points): 12 s on 4 vCPUs (AMD EPYC).", "BoltzTraP2, band interpolation and search for valleys (10 atoms, 24 bands, 185 irreducible k-points): 5 s on 4 vCPUs (AMD EPYC).", "Together these used 85 vCPU-minutes."]}}